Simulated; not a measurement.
{"formula": "Ti2MnCo", "space_group": "P4/mmm", "property": "orbital make-up of the electronic states", "method": {"name": "r²SCAN, with Löwdin's projections of the states", "program": "our DFT code", "known_error": "In our tests on 61 crystals, our DFT code and VASP agreed within 0.05 eV on a centre and 1 point on a share nine times in ten, but another choice of orbitals often changes a share by 10 to 60% of itself, and typically moves a centre by 0.1 eV, or by 0.3 for an early metal's d and 0.7 for a metal's p."}, "notes": ["Our DFT code projects the states on free atoms' orbitals, made orthogonal by Löwdin's method, and our own script averages over energy, so counts and shares are approximate.", "A shell's centre is the mean energy of the middle 80% of its filled states, over all its element's atoms, and its marks are the means around their 10% and 90% points. Its count includes its share of the bonds, so a formally empty shell has one too.", "Energies are from the Fermi level, and states are counted down to −12 eV, or −17 for Ti 3d. A shell may have gaps between its marks, so its centre is a mean and needn't be a level. Weight in a distant band can pull a mark far out, and the centre too.", "Densities of states are of both spins, and are converged to about 5%, except beside narrow peaks and in dips. Those at the Fermi level are averaged over about 0.1 eV, so beside a steep edge they take in its tail.", "The rest of the states lies in shells that aren't named, such as most elements' outer s, or in no orbital, as between the atoms. Most metals' empty p shells aren't projected on, so their neighbours' counts and shares take in part of that weight.", "The remaining notes are on the crystal's structure and ground state.", "r²SCAN puts the magnetic metals Cr, Fe and Co too low in energy beside many of their compounds, so one that has been made can seem unstable, most of all where that element is among its competing phases.", "r²SCAN can give a metal moments that are too large, or that the real one lacks, and can choose the wrong order."], "values": {"filled_shells": {"Ti 3d": {"electrons_per_atom": 2.9, "centre_eV": -2.05, "lower_mark_eV": -3.7, "upper_mark_eV": -0.7}, "Mn 3d": {"electrons_per_atom": 6.1, "centre_eV": -1.35, "lower_mark_eV": -2.9, "upper_mark_eV": -0.5}, "Co 3d": {"electrons_per_atom": 7.8, "centre_eV": -2.38, "lower_mark_eV": -3.5, "upper_mark_eV": -1.2}}, "states_at_the_fermi_level_per_eV_per_atom": 0.41, "mean_states_per_eV_per_atom_in_ranges_from_the_fermi_level": {"−1.5 to 0 eV": 1.3, "−0.3 to 0 eV": 0.53, "0 to 0.3 eV": 0.46, "0 to 1.5 eV": 0.84}, "shares_at_the_fermi_level_percent": {"Ti 3d": 34, "Mn 3d": 29, "Co 3d": 15, "the rest": 22}, "states_at_the_fermi_level_per_eV_per_atom_of_its_element": {"Ti 3d": 0.29, "Mn 3d": 0.47, "Co 3d": 0.26}}, "structure": {"cell": {"a": 4.173, "c": 2.983}, "sites": [["Ti", "2e", 0, 0.5, 0.5], ["Mn", "1a", 0, 0, 0], ["Co", "1c", 0.5, 0.5, 0]], "relaxed_in": "r²SCAN", "starting_structure": "a calculated one from the Open Quantum Materials Database"}, "ground_state": {"method": "r²SCAN", "program": "our DFT code", "energy_above_hull_meV_per_atom": 23, "magnetic_order": "ferromagnetic"}, "notes_on_the_results": {"notes": ["Within 1.5 eV of the Fermi level the density of states, per eV and atom and averaged over about 0.1 eV, is highest (1.92) at −0.85 eV. Within 1.5 eV of the Fermi level it is lowest (0.40) at +0.05 eV.", "The remaining notes are on the crystal's structure and ground state.", "The crystal lies 23 meV per atom above another structure of this formula, one from OQMD in space group P4/mmm too but with its atoms arranged differently."]}, "run_times": {"this_property": ["Our DFT code, r²SCAN single point with density of states (4 atoms, 972 k-points, 5,632-point k-mesh for the density of states, spin-polarised): 79 s on 4 vCPUs (Intel Xeon)."]}}